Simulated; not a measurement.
{"formula": "Sc4TiN5", "space_group": "I4/mmm", "property": "phonon spectrum", "method": {"name": "harmonic phonons by finite displacements in r²SCAN", "program": "The DFT code for the forces and phonopy 4.13 for the interpolation, with our own scripts for the force constants and sums", "known_error": "In our tests on crystals that r²SCAN makes metals without moments, the entropy at 298 K was typically 2% from the measured one and at worst 13% too low (13 crystals), the highest optical frequency at Γ, without any longitudinal shift, typically 4% and at worst 14% (14), and the zone's boundary wasn't tested."}, "notes": ["The force constants are from frozen waves at 14 distinct wavevectors, on a superlattice that is at least 18 Å across.", "The electrons are smeared by 0.15 eV, which weakens any anomaly that comes from the Fermi surface.", "The sums over the modes are given whether or not the crystal survives to each temperature, and leave out anharmonicity, thermal expansion and the electrons' part.", "The k-points can move a metal's low modes far: in our tests a denser mesh raised one by half in one metal, and made a large imaginary one real in another.", "An instability that the Fermi surface causes between the calculated wavevectors could be missed, as could a weak one to a uniform strain.", "The Debye temperature is that of a Debye spectrum with the same mean frequency, and can lie far from the usual one, which rests on the sound waves.", "The dispersion's lines are in the reciprocal axes of the conventional cell, and run from Γ up to the wave that doubles the primitive cell. A point with * is interpolated, which is least sure for the lowest branches, and can make a real mode imaginary.", "Wavevectors q are in the reciprocal axes of the conventional cell."], "values": {"has_imaginary_modes": false, "highest_frequency_cm-1": 674, "optical_frequencies_at_gamma_cm-1": [167, 167, 175, 175, 229, 254, 254, 264, 264, 264, 331, 335, 348, 348, 394, 415, 415, 428, 428, 456, 456, 471, 471, 523, 562, 576, 638], "frequencies_at_zone_boundary_cm-1": {"q = (0, 0, 1)": [90, 90, 96, 96, 133, 147, 226, 226, 228, 228, 268, 268, 310, 316, 339, 348, 348, 383, 414, 414, 429, 429, 456, 456, 471, 471, 515, 568, 588, 644], "q = (1/2, 0, 1/2)": [140, 165, 219, 228, 229, 233, 234, 236, 250, 272, 340, 379, 412, 416, 422, 436, 452, 459, 460, 473, 479, 480, 501, 508, 519, 555, 625, 646, 647, 673], "q = (1/2, 1/2, 0)": [166, 166, 265, 268, 292, 294, 294, 315, 316, 317, 318, 340, 343, 355, 357, 429, 430, 431, 437, 470, 478, 484, 497, 499, 513, 529, 546, 552, 559, 617]}, "dispersion_cm-1": {"(ζ, 0, 0)": {"ζ = 0": [0, 0, 0, 167, 167, 175, 175, 229, 254, 254, 264, 264, 264, 331, 335, 348, 348, 394, 415, 415, 428, 428, 456, 456, 471, 471, 523, 562, 576, 638], "ζ = 1/2*": [140, 165, 218, 228, 229, 233, 236, 237, 246, 273, 339, 379, 412, 416, 426, 429, 457, 458, 460, 471, 479, 480, 501, 508, 519, 555, 625, 645, 647, 673], "ζ = 1": [90, 90, 96, 96, 133, 147, 226, 226, 228, 228, 268, 268, 310, 316, 339, 348, 348, 383, 414, 414, 429, 429, 456, 456, 471, 471, 515, 568, 588, 644]}, "(ζ, ζ, 0)": {"ζ = 0": [0, 0, 0, 167, 167, 175, 175, 229, 254, 254, 264, 264, 264, 331, 335, 348, 348, 394, 415, 415, 428, 428, 456, 456, 471, 471, 523, 562, 576, 638], "ζ = 1/4*": [148, 186, 198, 206, 227, 242, 260, 264, 290, 291, 319, 343, 365, 368, 377, 380, 409, 419, 453, 466, 472, 477, 500, 506, 509, 540, 589, 590, 628, 651], "ζ = 1/2": [166, 166, 265, 268, 292, 294, 294, 315, 316, 317, 318, 340, 343, 355, 357, 429, 430, 431, 437, 470, 478, 484, 497, 499, 513, 529, 546, 552, 559, 617]}, "(0, 0, ζ)": {"ζ = 0": [0, 0, 0, 167, 167, 175, 175, 229, 254, 254, 264, 264, 264, 331, 335, 348, 348, 394, 415, 415, 428, 428, 456, 456, 471, 471, 523, 562, 576, 638], "ζ = 1/2*": [48, 48, 74, 134, 134, 194, 202, 202, 245, 245, 267, 267, 289, 327, 337, 348, 348, 388, 414, 414, 429, 429, 456, 456, 471, 471, 518, 568, 580, 641], "ζ = 1": [90, 90, 96, 96, 133, 147, 226, 226, 228, 228, 268, 268, 310, 316, 339, 348, 348, 383, 414, 414, 429, 429, 456, 456, 471, 471, 515, 568, 588, 644]}}, "density_of_states": {"bin_width_cm-1": 40, "percent_of_modes": [0, 0, 1, 4, 6, 8, 11, 7, 6, 8, 11, 12, 10, 5, 4, 5, 3]}, "mean_frequency_cm-1": 387, "mean_frequency_by_element_cm-1": {"Sc": 296, "Ti": 228, "N": 491}, "debye_temperature_of_the_mean_frequency_K": 742, "widest_gap_cm-1": 0, "zero_point_energy_meV_per_atom": 71.9, "vibrational_free_energy_meV_per_atom": {"50 K": 72, "100 K": 71, "200 K": 66, "298 K": 54, "600 K": -18, "1000 K": -168}, "vibrational_entropy_J_per_K_mol_atoms": {"50 K": 0.2, "100 K": 2.0, "200 K": 8.4, "298 K": 14.9, "600 K": 29.7, "1000 K": 41.9}, "isochoric_heat_capacity_J_per_K_mol_atoms": {"50 K": 0.9, "100 K": 5.1, "200 K": 13.8, "298 K": 18.6, "600 K": 23.1, "1000 K": 24.2}, "isochoric_specific_heat_at_298_K_J_per_g_K": 0.624, "mean_on_site_force_constant_N_per_m": {"Sc": 253, "Ti": 171, "N": 206}, "rms_displacement_along_one_axis_at_298_K_Å": {"Sc": 0.053, "Ti": 0.067, "N": 0.06}, "rms_displacement_along_one_axis_at_0_K_Å": {"Sc": 0.037, "Ti": 0.042, "N": 0.051}, "rms_displacement_by_axis_at_298_K_Å": {"Sc": {"c": 0.055, "perpendicular to c": 0.053}, "Ti": {"c": 0.053, "perpendicular to c": 0.073}, "N": {"c": 0.06, "perpendicular to c": 0.06}}}, "structure": {"cell": {"a": 3.143, "c": 22.159}, "sites": [["Sc", "4e", 0, 0, 0.1994], ["Sc", "4e", 0, 0, 0.4021], ["Ti", "2a", 0, 0, 0], ["N", "2b", 0, 0, 0.5], ["N", "4e", 0, 0, 0.0952], ["N", "4e", 0, 0, 0.3009]], "relaxed_in": "r²SCAN", "starting_structure": "a calculated one from the Alexandria database"}, "ground_state": {"method": "r²SCAN", "program": "dft", "energy_above_hull_meV_per_atom": 15, "magnetic_order": "none"}, "notes_on_the_results": {"notes": ["The zone's boundary is listed only where a wave doubles the cell. The softest mode there has 46% of its kinetic energy on Sc, 33% on Ti and 21% on N, and moves the atoms mostly perpendicular to c. Ti moves furthest.", "The spectrum has no gap wider than 6 cm⁻¹."]}, "run_times": {"this_property": ["r²SCAN single point (10 atoms, 1,152 k-points): 24 s on 4 vCPUs (Intel Xeon).", "r²SCAN single point, 116 runs: from 36 s (10 atoms, 1,152 k-points) to 9.7 min (60 atoms, 192 k-points) on 16 vCPUs, summing to 7.2 h.", "phonopy, phonon spectrum and thermal properties from given force constants (10 atoms): 4 s on 4 vCPUs (Intel Xeon).", "phonopy, phonon density of states from given force constants (10 atoms): 2 s on 4 vCPUs (Intel Xeon).", "phonopy, phonon dispersion from given force constants (10 atoms): 1 s on 4 vCPUs (Intel Xeon).", "Together these used 115 vCPU-hours."]}}